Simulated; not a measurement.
{"formula": "Ti5Se8", "space_group": "C2/m", "property": "magnetic moments under pressure", "method": {"name": "r²SCAN, from cells of slightly less and more volume with the shape and atoms relaxed, at 0 K", "program": "dft", "known_error": "In our tests of r²SCAN on three strongly magnetic metals, the net moment's fall with pressure was within 12% of the measured one in two of them, but three times too small in YFe₂, and in 29 crystals whose d ln m/d ln V was 1 or more, another meta-GGA found no magnetic order in half, and typically differed by a factor of two in the rest."}, "notes": ["The remaining notes are on the crystal's structure and ground state.", "Without a U, r²SCAN can turn an insulating sulfide or selenide with moments into a metal, as r²SCAN did GaV₄S₈ in our tests, though most such metals had no gap in HSE06 either.", "r²SCAN can give a metal moments that are too large, or that the real one lacks, and can choose the wrong order."], "values": {"log_moment_slope_with_log_volume": 4.21, "hydrostatic_bulk_modulus_GPa": 59.7}, "structure": {"cell": {"a": 11.985, "b": 7.278, "c": 8.583, "beta": 133.26}, "sites": [["Ti", "2a", 0, 0, 0], ["Ti", "4h", 0, 0.2788, 0.5], ["Ti", "4i", 0.2522, 0, 0.0124], ["Se", "4i", 0.035, 0, 0.3329], ["Se", "4i", 0.4571, 0, 0.6769], ["Se", "8j", 0.2079, 0.2511, 0.1724]], "relaxed_in": "r²SCAN", "starting_structure": "a calculated one, made by putting other elements into a structure from the Materials Project or the Crystallography Open Database and relaxing it with the learned potential PET-OMat"}, "ground_state": {"method": "r²SCAN", "program": "dft", "energy_above_hull_meV_per_atom": 0, "magnetic_order": "antiferromagnetic"}, "notes_on_the_results": {"notes": ["With 2% less and more volume (steps of 0.02 in ln V), and the shape and atoms relaxed, in the same magnetic order, the pressure changes by +1.25 and −1.13 GPa, which is a bulk modulus of 59.7 GPa. Each 1% of volume changes a by 0.36%, b by 0.34% and c by 0.30%, and the angles too.", "The integral of the spin density's size, which is 0.15 μB per atom, changes by −8.61% when squeezed and by +8.22% when stretched, so d ln m/d ln V is 4.21."]}, "run_times": {"this_property": ["r²SCAN relaxation in a fixed cell, 9 runs (26 atoms, 168 k-points, spin-polarised): from 87 s (1 step) to 3.5 min (4 steps) on 16 vCPUs (AMD EPYC), summing to 26 min."]}}